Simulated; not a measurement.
{"material": "amorphous SiO₂/largely crystalline HfO₂ with an oxide layer of 50% Ra and 50% Zr", "family": "dipole layers between amorphous silica and largely crystalline hafnia", "design": {"dopant": "Zr", "codopant": "Ra", "share": 50}, "added_cations_1e14_per_cm2": {"Ra": 3.63, "Zr": 3.63}, "method": "Learned potentials made this structure. NEP89 quenched the two films, and PET-MAD relaxed them, and then, with every mass set to 25 u, melted the middle of the stack at 5000 K, held it at 3200 K for 4.5 ps, cooled it to 1400 K in 9 ps and then to 100 K, and relaxed it. r²SCAN at 500 eV (PAW, Γ point, dipole correction) then relaxed it for up to 12 steps, towards 0.12 eV/Å. Atoms tagged 0 stayed where the potentials put them, and those tagged 2 moved as one body. The undoped stacks' and crystalline oxides' values were calculated beforehand in the DFT code, with the same PAW files. A threshold shift is the vacuum step of a blank, which is the same stack with a layer of HfO₂, less this stack's.", "check_against_measurements": "This method missed its check: for six elements, differences between mean shifts were 0.32 V off, where 0.25 was allowed and predicting no change gives 0.44. That supports a large change's direction, and not its size. The other quantities are unchecked. No measured shift was compared for Ra. No measured shift was compared for Zr.", "limits": "There is no silicon channel, gate metal or fixed charge, and the layer was put at the interface by hand. The potentials have no explicit long-range electrostatics. PET-MAD's energies favour large dipoles more than r²SCAN's do, so it probably exaggerates differences between layers. The slab's free faces can set its gap. The melt's height is fixed by an assumed volume for each oxide, which the added thickness mostly repeats.", "note": "This is one small glass. Its step scatters from glass to glass by 0.6 to 1.2 V, depending on the layer, so only the mean of many is a prediction. A state's shares are as the DFT code divides it among the atoms, and another division would give other shares.", "zero_of_the_shifts": "The blank only adds HfO₂ to HfO₂, which should shift nothing, yet its vacuum step lies 0.26 ± 0.05 V from that of the stack with no layer, for an unknown cause. So the zero of these shifts is unsure by about that much, and those from the blank were mostly more negative than the measured ones.", "threshold_shift_of_all_cells_V": {"mean": -0.737, "standard_error": 0.071, "cells": 128, "mean_from_the_stack_with_no_layer": -0.472}, "r2SCAN": {"vacuum_step_hafnia_less_silica_eV": -1.125, "slab_gap_eV": 4.339, "highest_filled_state_shares": {"O": 0.94, "Si": 0.04, "Hf": 0.0, "Ra": 0.02, "Zr": 0.0}, "lowest_empty_state_shares": {"O": 0.53, "Si": 0.03, "Hf": 0.18, "Ra": 0.09, "Zr": 0.17}, "threshold_shift_V": 0.159, "largest_force_left_eV_per_angstrom": 0.86, "dopants": {"Ra": {"effective_coordination_number": 5.56, "oxygen_bond_angstrom": 2.754, "share_of_its_oxygens_on_Si": 0.55, "share_of_its_oxygens_on_Hf": 0.6}, "Zr": {"effective_coordination_number": 5.04, "oxygen_bond_angstrom": 2.042, "share_of_its_oxygens_on_Si": 0.55, "share_of_its_oxygens_on_Hf": 0.45}}, "Si_O_Si_bridges": 39, "oxygens_on_one_Si": 18, "O_O_bonds": 0}, "HSE06_on_that_structure": {"vacuum_step_hafnia_less_silica_eV": -1.235, "slab_gap_eV": 5.415}, "structure_from_the_learned_potentials": {"cell_angstrom": [10.5, 10.5, 30.0], "elements": "O Si Si Si O O O Si O O O O O O O Si O O Si Si O O Si O O Si O O Si O Si O Si O Si O O O Si O O O O O Si Si O O O Si O O O O Si O O Si O O O O O Si O Si O Si Si Si O O O O Hf O O O Hf Hf O Hf O Hf Hf O O Hf O O O O Hf O O O O Hf Hf O O O Hf O O Hf O O O O Hf O Hf Hf O O Hf Hf Hf O O O O O O O O O Hf O O Hf Hf Hf Hf O O O O Hf O O O O Ra O O Zr O O O Zr O O O Ra O Ra Zr O O O Zr Ra", "tags": "00010101100101010011101101110001011110000001000010010101011110101100010112121211111222221212111212222222112122211212121121221211112122121122211111111111111111111111", "positions_angstrom": [[7.743, 0.365, 5.765], [9.655, 6.299, 8.384], [7.18, 1.645, 6.64], [8.484, 6.809, 11.285], [1.966, 5.513, 5.967], [2.387, 3.371, 9.861], [10.245, 7.582, 7.599], [2.627, 9.819, 10.502], [9.202, 6.049, 12.531], [6.762, 8.245, 5.57], [7.498, 1.3, 8.218], [0.01, 2.366, 10.673], [8.402, 5.485, 7.733], [8.662, 0.363, 12.451], [0.429, 5.288, 8.305], [0.108, 5.499, 13.251], [3.124, 0.401, 6.991], [3.268, 7.054, 7.729], [9.868, 9.724, 17.281], [6.148, 3.042, 12.354], [7.028, 6.183, 11.068], [9.973, 4.476, 6.013], [5.468, 5.861, 11.323], [4.197, 9.883, 10.943], [5.882, 6.712, 7.558], [1.435, 8.149, 12.871], [6.214, 9.763, 12.564], [7.371, 10.138, 10.27], [1.796, 0.036, 7.861], [5.55, 1.588, 6.44], [4.544, 6.226, 8.316], [1.872, 8.73, 11.443], [3.195, 3.532, 8.408], [9.309, 6.725, 9.909], [3.42, 4.73, 16.789], [4.398, 3.528, 16.344], [0.747, 2.346, 18.864], [1.057, 1.199, 8.756], [6.973, 10.341, 8.767], [4.412, 6.795, 5.431], [4.245, 4.676, 7.933], [9.366, 8.758, 5.579], [4.045, 2.17, 8.516], [4.988, 6.67, 12.663], [7.913, 9.271, 6.16], [8.308, 4.665, 6.336], [7.144, 5.593, 5.532], [2.264, 9.379, 8.907], [5.318, 4.285, 11.694], [2.872, 6.86, 6.151], [5.365, 10.351, 8.409], [4.686, 6.289, 9.951], [7.734, 9.245, 7.808], [5.124, 8.601, 15.441], [6.051, 6.814, 5.946], [5.495, 1.668, 11.798], [7.751, 3.126, 6.31], [7.629, 9.781, 11.801], [6.179, 3.102, 14.012], [8.319, 8.318, 11.87], [2.144, 0.828, 10.946], [1.903, 3.441, 7.396], [1.242, 6.544, 12.711], [0.908, 4.65, 6.873], [3.962, 0.31, 13.481], [4.886, 0.194, 12.214], [0.64, 10.018, 6.89], [0.274, 8.526, 6.399], [4.538, 0.976, 7.558], [1.452, 2.03, 10.074], [1.712, 7.989, 5.761], [2.561, 8.32, 14.041], [3.684, 7.664, 20.017], [2.21, 5.843, 22.748], [9.916, 2.365, 20.438], [10.183, 2.348, 22.541], [0.31, 9.839, 18.646], [2.211, 9.343, 22.751], [4.676, 2.397, 20.445], [4.614, 5.883, 20.405], [6.024, 2.415, 18.914], [7.21, 7.378, 19.064], [9.95, 8.238, 16.712], [3.676, 9.342, 24.148], [6.341, 0.599, 23.046], [7.456, 2.35, 22.749], [4.928, 5.848, 22.564], [6.341, 7.597, 23.047], [0.867, 0.585, 20.891], [4.971, 0.596, 24.521], [1.968, 4.037, 16.926], [7.787, 4.099, 24.565], [10.121, 9.324, 20.536], [3.504, 4.186, 20.651], [8.539, 5.81, 18.813], [7.453, 9.349, 22.751], [3.273, 2.358, 18.913], [3.676, 2.342, 24.148], [8.933, 2.347, 24.129], [10.225, 7.598, 24.496], [7.785, 0.6, 24.564], [10.182, 5.846, 22.541], [3.675, 5.842, 24.146], [4.928, 9.348, 22.565], [6.096, 7.591, 20.885], [2.105, 0.714, 19.166], [2.528, 7.592, 24.564], [2.893, 10.095, 17.794], [2.528, 4.092, 24.564], [4.972, 7.594, 24.521], [1.096, 0.592, 23.029], [6.081, 0.654, 20.895], [9.99, 5.9, 20.354], [1.096, 4.092, 23.026], [3.59, 0.426, 20.51], [2.528, 0.592, 24.569], [7.359, 4.112, 19.178], [8.933, 5.846, 24.129], [2.026, 4.033, 19.198], [0.812, 4.03, 20.894], [10.227, 4.094, 24.497], [6.099, 9.455, 18.836], [10.224, 0.597, 24.497], [4.972, 4.096, 24.522], [0.748, 7.632, 20.884], [4.929, 2.349, 22.565], [6.002, 0.97, 16.463], [7.05, 7.7, 17.148], [4.781, 9.284, 20.449], [8.805, 7.877, 20.189], [2.211, 2.341, 22.75], [6.55, 9.524, 16.5], [1.096, 7.593, 23.026], [8.932, 9.347, 24.129], [6.165, 2.866, 15.968], [7.455, 5.848, 22.749], [8.816, 4.121, 20.634], [8.564, 2.396, 18.83], [7.786, 7.597, 24.563], [6.341, 4.098, 23.047], [10.181, 9.347, 22.541], [6.014, 5.76, 18.986], [8.81, 0.492, 20.517], [0.166, 8.92, 13.499], [2.982, 0.934, 15.563], [8.347, 10.198, 17.711], [0.254, 3.991, 12.785], [7.293, 0.781, 19.216], [3.555, 5.308, 18.326], [10.011, 1.766, 14.127], [7.699, 3.178, 11.923], [9.573, 10.329, 14.312], [3.607, 5.956, 15.723], [7.906, 9.538, 15.04], [10.431, 5.565, 14.853], [8.251, 6.744, 15.154], [10.481, 0.267, 16.183], [10.067, 3.266, 16.403], [4.186, 7.314, 14.349], [6.065, 4.052, 20.882], [0.758, 5.614, 18.883], [7.437, 3.992, 16.906], [9.496, 2.498, 12.288], [1.954, 7.608, 17.572]]}, "structure_after_r2SCAN": {"cell_angstrom": [10.5, 10.5, 30.0], "elements": "O Si Si Si O O O Si O O O O O O O Si O O Si Si O O Si O O Si O O Si O Si O Si O Si O O O Si O O O O O Si Si O O O Si O O O O Si O O Si O O O O O Si O Si O Si Si Si O O O O Hf O O O Hf Hf O Hf O Hf Hf O O Hf O O O O Hf O O O O Hf Hf O O O Hf O O Hf O O O O Hf O Hf Hf O O Hf Hf Hf O O O O O O O O O Hf O O Hf Hf Hf Hf O O O O Hf O O O O Ra O O Zr O O O Zr O O O Ra O Ra Zr O O O Zr Ra", "tags": "00010101100101010011101101110001011110000001000010010101011110101100010112121211111222221212111212222222112122211212121121221211112122121122211111111111111111111111", "positions_angstrom": [[7.743, 0.365, 5.765], [9.655, 6.299, 8.384], [7.18, 1.645, 6.64], [8.389, 6.74, 11.207], [1.966, 5.513, 5.967], [2.389, 3.362, 9.859], [10.245, 7.582, 7.599], [2.492, 9.797, 10.53], [9.093, 5.927, 12.401], [6.762, 8.245, 5.57], [7.498, 1.3, 8.218], [-0.018, 2.457, 10.658], [8.402, 5.485, 7.733], [8.535, 0.269, 12.471], [0.429, 5.288, 8.305], [-0.066, 5.483, 13.265], [3.124, 0.401, 6.991], [3.268, 7.054, 7.729], [9.515, 9.914, 17.164], [6.087, 2.968, 12.426], [6.971, 6.07, 10.914], [9.973, 4.476, 6.013], [5.429, 5.786, 11.284], [4.037, 9.854, 11.018], [5.882, 6.712, 7.558], [1.179, 8.072, 12.777], [6.08, 9.653, 12.496], [7.351, 10.13, 10.262], [1.796, 0.036, 7.861], [5.55, 1.588, 6.44], [4.544, 6.226, 8.316], [1.638, 8.691, 11.355], [3.195, 3.532, 8.408], [9.284, 6.754, 9.877], [3.065, 4.797, 16.576], [4.024, 3.569, 16.155], [0.341, 2.532, 18.629], [1.057, 1.199, 8.756], [6.973, 10.341, 8.767], [4.412, 6.795, 5.431], [4.245, 4.676, 7.933], [9.366, 8.758, 5.579], [4.045, 2.17, 8.516], [4.963, 6.638, 12.592], [7.913, 9.271, 6.16], [8.308, 4.665, 6.336], [7.144, 5.593, 5.532], [2.264, 9.379, 8.907], [5.312, 4.218, 11.695], [2.872, 6.86, 6.151], [5.365, 10.351, 8.409], [4.614, 6.256, 9.943], [7.734, 9.245, 7.808], [4.832, 8.512, 15.317], [6.051, 6.814, 5.946], [5.436, 1.614, 11.815], [7.751, 3.126, 6.31], [7.518, 9.708, 11.796], [5.966, 3.046, 14.063], [8.124, 8.209, 11.818], [2.02, 0.824, 10.983], [1.903, 3.441, 7.396], [1.146, 6.432, 12.668], [0.908, 4.65, 6.873], [3.964, 0.301, 13.575], [4.801, 0.159, 12.259], [0.64, 10.018, 6.89], [0.274, 8.526, 6.399], [4.538, 0.976, 7.558], [1.411, 2.05, 10.075], [1.712, 7.989, 5.761], [2.327, 8.409, 13.882], [3.294, 7.824, 19.744], [1.8, 6.012, 22.498], [9.512, 2.496, 20.182], [9.774, 2.517, 22.291], [0.041, 9.85, 18.446], [1.801, 9.513, 22.5], [4.291, 2.578, 20.167], [4.231, 6.047, 20.133], [5.594, 2.646, 18.577], [6.876, 7.571, 18.85], [9.794, 8.692, 16.185], [3.267, 9.512, 23.898], [5.931, 0.769, 22.796], [7.046, 2.52, 22.498], [4.519, 6.018, 22.314], [5.931, 7.766, 22.796], [0.466, 0.751, 20.641], [4.562, 0.766, 24.27], [1.603, 4.137, 16.714], [7.377, 4.269, 24.315], [9.687, 9.49, 20.291], [3.114, 4.377, 20.426], [8.186, 5.981, 18.628], [7.044, 9.518, 22.501], [2.879, 2.552, 18.714], [3.267, 2.511, 23.898], [8.524, 2.517, 23.879], [9.816, 7.767, 24.245], [7.376, 0.77, 24.314], [9.772, 6.016, 22.291], [3.266, 6.012, 23.896], [4.518, 9.517, 22.315], [5.694, 7.749, 20.664], [1.724, 0.9, 18.851], [2.119, 7.761, 24.314], [2.376, 10.489, 17.287], [2.119, 4.262, 24.314], [4.562, 7.763, 24.271], [0.687, 0.762, 22.779], [5.682, 0.855, 20.592], [9.641, 6.078, 20.118], [0.687, 4.262, 22.776], [3.193, 0.526, 20.173], [2.118, 0.761, 24.319], [7.0, 4.307, 18.95], [8.524, 6.016, 23.878], [1.621, 4.222, 18.961], [0.423, 4.208, 20.658], [9.817, 4.264, 24.247], [5.661, 9.513, 18.58], [9.814, 0.766, 24.246], [4.562, 4.265, 24.272], [0.358, 7.809, 20.67], [4.52, 2.519, 22.315], [6.204, 1.056, 16.612], [6.857, 7.766, 16.91], [4.399, 9.416, 20.194], [8.406, 7.986, 20.076], [1.802, 2.51, 22.5], [6.238, 9.523, 16.283], [0.686, 7.763, 22.776], [8.523, 9.516, 23.878], [5.832, 2.915, 16.039], [7.046, 6.017, 22.499], [8.438, 4.261, 20.409], [8.144, 2.541, 18.593], [7.377, 7.766, 24.313], [5.931, 4.268, 22.797], [9.772, 9.516, 22.291], [5.663, 5.959, 18.754], [8.408, 0.659, 20.264], [-0.186, 8.675, 13.353], [2.362, 1.433, 15.055], [8.02, 9.942, 17.816], [0.081, 3.906, 13.029], [6.878, 0.925, 18.892], [3.21, 5.44, 18.082], [10.336, 1.395, 13.876], [7.671, 3.06, 12.119], [9.417, 10.134, 14.354], [3.253, 5.978, 15.468], [7.569, 9.593, 14.86], [10.116, 5.744, 14.797], [7.766, 6.694, 14.829], [9.768, 0.691, 16.223], [9.673, 3.402, 16.185], [3.917, 7.325, 14.151], [5.674, 4.209, 20.632], [0.422, 5.833, 18.644], [7.053, 4.216, 16.718], [9.5, 2.342, 12.314], [1.738, 7.812, 17.268]]}, "run_times": ["melt and quench of 2 cells with the learned potential PET-MAD, 64 runs (164 atoms): 1,951 to 5,797 s each on 4 vCPUs (AMD EPYC, Intel Xeon).", "r²SCAN relaxation, 128 runs (164 atoms): 260 to 1,866 s each on 16 vCPUs (AMD EPYC, Intel Xeon).", "HSE06 single point, 4 runs (164 atoms): 632 to 1,075 s each on 16 vCPUs (AMD EPYC, Intel Xeon)."]}